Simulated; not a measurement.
{"formula": "CsIn5Br6", "space_group": "C2/m", "property": "orbital make-up of the electronic states", "method": {"name": "r²SCAN+rVV10, with Löwdin's projections of the states", "program": "our DFT code", "known_error": "In our tests on 61 crystals, our DFT code and VASP agreed within 0.05 eV on a centre and 1 point on a share nine times in ten, but another choice of orbitals often changes a share by 10 to 60% of itself, and typically moves a centre by 0.1 eV, or by 0.3 for an early metal's d and 0.7 for a metal's p."}, "notes": ["Our DFT code projects the states on free atoms' orbitals, made orthogonal by Löwdin's method, and our own script averages over energy, so counts and shares are approximate.", "A shell's centre is the mean energy of the middle 80% of its filled states, over all its element's atoms, and its marks are the means around their 10% and 90% points. Its count includes its share of the bonds, so a formally empty shell has one too.", "Energies are from the valence-band top, and states are counted down to −17 eV. A shell may have gaps between its marks, so its centre is a mean and needn't be a level. Weight in a distant band can pull a mark far out, and the centre too.", "The shares of the highest filled and the lowest empty state are means over any states that are degenerate with them. Those within 0.3 eV can differ, since a flatter band nearby can outweigh that state.", "The rest of the states lies in shells that aren't named, such as most elements' outer s, or in no orbital, as between the atoms. Most metals' empty p shells aren't projected on, so their neighbours' counts and shares take in part of that weight.", "The empty d shell of Cs isn't projected on, so the other atoms' shares take in part of that weight.", "These states are calculated without spin–orbit coupling, which would split Br 4p, Cs 5p and In 5p.", "The remaining notes are on the crystal's structure and ground state.", "The gap of a halide in r²SCAN+rVV10 is typically 25 to 35% too narrow, by our tests."], "values": {"filled_shells": {"Cs 5p": {"electrons_per_atom": 6.0, "centre_eV": -8.69, "lower_mark_eV": -8.7, "upper_mark_eV": -8.6}, "In 5s": {"electrons_per_atom": 1.9, "centre_eV": -3.09, "lower_mark_eV": -5.2, "upper_mark_eV": -0.6}, "In 5p": {"electrons_per_atom": 0.9, "centre_eV": null, "lower_mark_eV": null, "upper_mark_eV": -1.7}, "Br 4p": {"electrons_per_atom": 5.4, "centre_eV": -3.04, "lower_mark_eV": -4.7, "upper_mark_eV": -1.5}}, "shares_within_0.3_eV_of_the_valence_band_top_percent": {"In 5s": 48, "Br 4p": 48, "In 5p": 2, "the rest": 2}, "shares_within_0.3_eV_of_the_conduction_band_bottom_percent": {"In 5p": 78, "Br 4p": 4, "In 5s": 4, "the rest": 15}, "shares_of_the_highest_filled_state_percent": {"Br 4p": 51, "In 5s": 47, "In 5p": 2, "the rest": 1}, "shares_of_the_lowest_empty_state_percent": {"In 5p": 85, "Br 4p": 1, "the rest": 14}}, "structure": {"cell": {"a": 8.312, "b": 12.836, "c": 8.366, "beta": 104.63}, "sites": [["Cs", "2a", 0, 0, 0], ["In", "2d", 0, 0.5, 0.5], ["In", "4g", 0, 0.321, 0], ["In", "4h", 0, 0.15, 0.5], ["Br", "4i", 0.3117, 0, 0.7962], ["Br", "8j", 0.2202, 0.3176, 0.7146]], "relaxed_in": "r²SCAN+rVV10", "starting_structure": "a calculated one from the Alexandria database"}, "ground_state": {"method": "r²SCAN+rVV10", "program": "our DFT code", "energy_above_hull_meV_per_atom": 75, "magnetic_order": "none"}, "notes_on_the_results": {"notes": ["Part of In 5p lies far down, among the s bands, which pull its lower mark down to −15.2 eV, and can pull its centre too, which comes out at −4.72 eV, so neither is given as a value.", "The highest energy at which Cs 5p holds most of the states is −8.63 eV, and the next band begins 3.05 eV above that."]}, "run_times": {"this_property": ["Our DFT code, r²SCAN+rVV10 single point with density of states (12 atoms, 48 k-points, 448-point k-mesh for the density of states): 51 s on 16 vCPUs (Intel Xeon)."]}}